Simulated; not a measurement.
{"defect": "a regular Ga atom, as a place where a carrier may trap itself", "place": "3.8 Å into the amorphous InGaZnO₄ from interface 1, amorphous InGaZnO₄ under amorphous Al₂O₃", "stack": "amorphous Al₂O₃ on amorphous InGaZnO₄", "series": ["regular sites of one stack as traps, in a stack of amorphous Al₂O₃ on amorphous InGaZnO₄"], "model": "The clean cell has 270 atoms and is 11.0 × 11.0 Å in the plane. It repeats 14 Å of amorphous InGaZnO₄ and 11 Å of amorphous Al₂O₃, with no vacuum. The periodic stack has 14 Å of amorphous InGaZnO₄ and 11 Å of amorphous Al₂O₃, with two abrupt interfaces and no hydrogen. Both glasses were melted and quenched together, with walls to keep their cations from mixing, on the learned potential NEP89, and then annealed on the learned potential PET-MAD, while a restraint kept the layers from polarising along the normal. This one was chosen from 8 that r²SCAN relaxed, by their energies, gaps, built-in fields and odd coordinations. r²SCAN aged it by keeping whichever of 630 local disturbances lowered it, and relaxed its atoms and its period at a fixed area. The disorder of so small a cell leaves a built-in field of about 0.4 V/nm in the amorphous InGaZnO₄, in r²SCAN. It is one model of many possible local structures.", "method": "Plane-wave PAW DFT in our DFT code, with waves that fade out about a cutoff of 510 eV and end at 561, the one k-point (¼, ¼, ¼) and 0.01 eV of Gaussian smearing. The meta-GGA r²SCAN and the screened hybrid HSE06 each relaxed all the atoms, at a fixed lattice. The learned potential PET-MAD, which knows no charge, relaxed 40 starts near this site and proposed 10 forms. Rough neutral single points, and then the relaxed states' orbitals, suggested which charges could be stable with the Fermi level between about 0.0 and 2.9 eV on HSE06's scale below. No charge past ±4 was tried, nor past ±2 in a cell that differs from the clean one only by an O atom or an added H. r²SCAN relaxed the likeliest forms, and some that were built by rule, with the charge +2, +1, 0 or −1. In each charge that it held, it also relaxed any new form among the lowest two that another learned potential found from those forms and 32 or more distortions. That search had two rounds, whose starts and forms are counted together, repeats included. The second had more and other distortions, and handed up to twice as many forms to r²SCAN. HSE06 relaxed the lowest of them and further starts, with the charge 0 or −1. Each charge's lowest state was then solved again, in every functional, with a free spin and a search for lower electronic states. A charge counts only if it stays at the defect. Its periodic images are removed by this study's own solution of Komsa and Pasquarello's model, with a Gaussian charge and a fitted dipole between layers of calculated permittivity, lined up at the far atoms. As a check, HSE06 relaxed each state again in a cell of twice the area, without that search. A layer's band edges are calculated apart, in the same functional on a k-mesh, and lined up by the potential at its inner atoms. They are the bulk material's, and lack a thin layer's confinement, though a monolayer's are those of the lone sheet. A crystal's have r²SCAN's shift from spin–orbit coupling, which nothing else has, and a glass's lie in the tails of its bands. No energy has vibrations or temperature.", "known_errors": "Against 10 measured levels of dangling bonds at Si and SiC under SiO₂, HSE06 was 0.58 eV off on average (28% of the gap). That failed our check, as it did no better between like cases than predicting no change. On Si its +1/0 levels were on average 0.31 eV too low (28%), and its 0/−1 levels 0.13 eV too high (12%). On SiC those of a C adatom over a second-layer C, which may not be the measured centre, were 2.01 eV too high (62%). Against 46 measured levels of main-group defects in bulk crystals, placed in the middle of such stacks' channels, HSE06 gave a value for 43, and was 0.13 eV off on average (7% of the gap). That missed our marks, but beat predicting no change between like cases. Against 24 measured levels of transition metals placed likewise, HSE06 was 0.18 eV off on average (13% of the gap). That passed our check. Against 9 measured levels in insulators, which are less surely assigned, HSE06 gave a value for 7, and was 0.54 eV off on average (8% of the insulator's calculated gap), mostly too low. That missed our marks, but beat predicting no change between like cases. Against 36 measured valence offsets at insulators, HSE06 was 0.73 eV off on average (36% of their size), mostly too low. That missed our marks, but beat predicting no change between like cases. HSE06's isotropic hyperfine couplings were a median of 22% from 9 measured ones. That missed our marks, but beat predicting no change between like cases. This stack's HSE06 barrier for holes from amorphous InGaZnO₄ into amorphous Al₂O₃, as a mean over its interfaces, is 1.21 eV (127%) under one laboratory's measurement, and has the opposite sign, so which side's band edge is the higher is probably wrong here. A 4×4 k-mesh moved r²SCAN's formation energies of seven defects by up to 0.03 eV (about 1%) in a stack on Si that is 12 Å wide, and a Si vacancy's by 0.18 eV (about 5%) in one of 11 Å. The search for forms had one round unless the method says two, and it can miss a lower one, above all in a glass. After one round, a harder search put some charge over 0.1 eV lower in r²SCAN in 18 of 70 random defects, by 0.55 eV on average (19% of those formation energies) and up to 1.3. After two, a third round did so in 8 of 50 others, by 0.47 eV on average (23% of those formation energies) and up to 1.0. A state with fewer than two unpaired electrons had our DFT code's light search for lower electronic states, and its standard one lowered none of 180 such states. In 139 defects, VASP's r²SCAN levels on the same structures differed by 0.02 eV on average (0.8% of the first layer's HSE06 gap).", "notes": ["The clean stack has this site as it stands, so the formation energies are only those of charging or reshaping it.", "None of the other charges that were tried gave HSE06 a deep level in that range. This cell can't show a shallow level.", "In HSE06 the valence band of amorphous Al₂O₃ reaches into the gap of amorphous InGaZnO₄, to 0.43 eV, so a level or a Fermi level under that lies in that band."], "conventions": "Edges, levels and orbitals count from each functional's own valence edge of amorphous InGaZnO₄, where that layer comes nearest to the defect. A formation energy has the Fermi level there. Atoms keep their numbers in the clean stack. The near atoms' places count from the defect's centre, with z across the layers. Each is at its periodic image nearest that, so a bond may cross the cell's edge. An IAO charge is an atom's charge in our DFT code's intrinsic atomic orbitals.", "the_site_in_the_clean_stack_in_HSE06": {"atoms": [{"atom": "Ga6", "bonds_angstrom": ["O 1.828", "O 1.867", "O 1.907", "O 1.927"], "bond_angles_degrees": [85.6, 96.4, 111.6, 112.0, 120.7, 121.0], "iao_charge": 1.07}]}, "band_edges_eV": {"HSE06": {"amorphous InGaZnO₄": {"valence": 0.0, "conduction": 2.62}, "amorphous Al₂O₃": {"valence": 0.43, "conduction": 5.86}}, "HISS": {"amorphous InGaZnO₄": {"valence": 0.0, "conduction": 3.55}, "amorphous Al₂O₃": {"valence": 0.36, "conduction": 6.87}}, "TASK": {"amorphous InGaZnO₄": {"valence": 0.0, "conduction": 2.47}, "amorphous Al₂O₃": {"valence": 0.33, "conduction": 6.45}}, "r²SCAN": {"amorphous InGaZnO₄": {"valence": 0.0, "conduction": 1.51}, "amorphous Al₂O₃": {"valence": 0.4, "conduction": 4.77}}}, "lowest held charges as the Fermi level rises through the gap of amorphous InGaZnO₄": {"HSE06": ["0"], "HISS": ["0"], "TASK": ["0"], "r²SCAN": ["0"]}, "charge_states": [{"charge": "0", "formation_energy_eV": {"HSE06": 0.0, "HISS": 0.0, "r²SCAN": 0.0}, "in_HSE06": {"net_spin_moment_mu_B": 0, "atoms": [{"atom": "Ga6", "bonds_angstrom": {"O224": 1.828, "O85": 1.867, "O103": 1.907, "O266": 1.926}, "bond_angles_degrees": [85.6, 96.5, 111.7, 112.0, 120.6, 121.0], "iao_charge": 1.07, "iao_charge_in_the_clean_stack": 1.07}], "largest_move_of_a_host_atom_angstrom": {"within 5 Å": 0.0, "beyond": 0.0}, "included_correction_for_periodic_images_eV": 0.0, "near_atoms_angstrom": {"Ga6": [0.0, 0.0, 0.0], "O224": [1.21, 0.81, -1.1], "O85": [-0.19, -1.86, 0.0], "O103": [-1.48, 1.14, 0.39], "O266": [0.74, 0.64, 1.66], "O258": [-0.71, -0.8, -2.37], "Ga3": [-0.48, 2.23, 1.61], "O246": [-1.86, -1.03, 2.14], "Ga18": [-1.84, -2.27, 0.82], "Zn47": [-0.35, -0.39, 3.07], "Zn50": [0.93, 0.1, -2.99], "Ga13": [-0.29, -2.58, -1.82], "In38": [1.6, 2.84, -0.73], "O132": [-0.5, 3.03, -1.35], "O78": [-3.04, -1.4, -0.35], "Zn59": [2.84, 0.97, 1.6], "Zn41": [-2.45, 2.3, -0.79]}}, "change of HSE06's formation energy in a cell of twice the area, eV": 0.0}], "charges_tried_and_not_held": {"HSE06": {"−1": "an electron lay in the stack's own empty states, wholly or in part"}, "r²SCAN": {"+2": "a hole lay in the stack's own filled states, wholly or in part", "+1": "the charge or a change of bonds went elsewhere in the stack", "−1": "an electron lay in the stack's own empty states, wholly or in part"}}, "run_times": ["r²SCAN relaxation in our DFT code (270 atoms): 71 s on 16 vCPUs (AMD EPYC).", "search of the defect's forms with the learned potential PET-MAD, 2 runs (270 atoms): 172 to 174 s each on 16 vCPUs (AMD EPYC, Intel Xeon).", "r²SCAN single point with a search for lower states in our DFT code (270 atoms): 135 s on 16 vCPUs (AMD EPYC).", "r²SCAN rough single points on the proposed forms in our DFT code, 3 runs (270 atoms): 78 to 163 s each on 16 vCPUs (AMD EPYC 9755).", "r²SCAN relaxation in our DFT code, 15 runs (270 atoms): 12 to 52 s each on one H100.", "relaxations with a learned potential, and not DFT, 2 runs (270 atoms): 8 to 13 s each on one shared H100.", "r²SCAN single point with a search for lower states in our DFT code (270 atoms): 16 s on one H100.", "HSE06 relaxation in our DFT code (270 atoms): 19 s on one H200.", "HSE06 single point with a search for lower states in our DFT code (270 atoms): 35 s on one H200.", "HSE06 relaxation in our DFT code, 3 runs (270 to 540 atoms): 18 to 30 s each on one H100.", "HSE06 single point with a search for lower states in our DFT code (270 atoms): 43 s on one H100.", "HISS single point with a search for lower states in our DFT code, 2 runs (270 atoms): 62 to 63 s each on one H100.", "TASK single point with a search for lower states in our DFT code (270 atoms): 13 s on one H100.", "TASK single point with a search for lower states in our DFT code (270 atoms): 129 s on 16 vCPUs (AMD EPYC).", "HSE06 relaxation in our DFT code (540 atoms): 555 s on 60 vCPUs (Intel Xeon)."]}